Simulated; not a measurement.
{"formula": "Cu6MnTaSe8", "space_group": "F-43m", "property": "phonon spectrum", "method": {"name": "harmonic phonons by finite displacements in r²SCAN", "program": "The DFT code for the forces and phonopy 4.13 for the interpolation, with our own scripts for the force constants and sums", "known_error": "In our tests of r²SCAN on magnetic insulators, mostly with a U, the highest optical frequency at Γ, without any longitudinal shift, was typically 1% from the measured one and at worst 35% (17 crystals), and the entropy, which lacks the spins' part, up to 22% too low (4)."}, "notes": ["The force constants are from frozen waves at 4 distinct wavevectors, on a superlattice that is at least 15 Å across.", "Its magnetic state has less symmetry than its space group, as has any distortion that comes with it, which can split modes, and where it makes two kinds of one named point, the softer is listed.", "The sums over the modes are given whether or not the crystal survives to each temperature, and leave out anharmonicity, thermal expansion and the spins' part.", "An instability between the calculated wavevectors could be missed, as could a weak one to a uniform strain.", "The Debye temperature is that of a Debye spectrum with the same mean frequency, and can lie far from the usual one, which rests on the sound waves.", "The dispersion's lines are in the reciprocal axes of the conventional cell, and run from Γ up to the wave that doubles the primitive cell. A point with * is interpolated, which is least sure for the lowest branches, and can make a real mode imaginary. The moments make some equivalent directions unlike. Each line is only one of those, and its indices don't say which. Without the LO–TO splitting, its longitudinal modes may be too low at ζ = 0, and any interpolated point is less sure.", "The values leave out spin–orbit coupling.", "The remaining notes are on the crystal's structure and ground state.", "r²SCAN can choose the wrong magnetic order, or give one to a crystal that really has none."], "caution": "Some of these results are doubtful; see the notes after them.", "structure": {"cell": {"a": 11.28}, "sites": [["Cu", "24f", 0.2487, 0, 0], ["Mn", "4a", 0, 0, 0], ["Ta", "4b", 0.5, 0.5, 0.5], ["Se", "16e", 0.1201, 0.1201, 0.1201], ["Se", "16e", 0.625, 0.625, 0.625]], "relaxed_in": "r²SCAN", "starting_structure": "a calculated one, made by putting other elements into a structure from the Materials Project or the Crystallography Open Database and relaxing it with the learned potential PET-OMat"}, "values": {"has_imaginary_modes": false, "highest_frequency_cm-1": 295, "optical_frequencies_at_gamma_cm-1": [42, 42, 42, 69, 69, 69, 79, 79, 79, 101, 102, 120, 120, 120, 128, 129, 129, 149, 149, 149, 150, 171, 171, 172, 172, 172, 176, 176, 176, 192, 192, 192, 192, 197, 197, 197, 197, 197, 252, 279, 279, 279, 293, 293, 295], "frequencies_at_zone_boundary_cm-1": {"X": [36, 36, 37, 58, 65, 65, 66, 66, 71, 75, 76, 77, 105, 119, 121, 122, 123, 124, 124, 130, 136, 144, 144, 144, 165, 167, 171, 171, 172, 174, 175, 175, 192, 192, 192, 194, 198, 198, 198, 199, 201, 251, 278, 278, 281, 289, 291, 292], "L": [40, 41, 45, 45, 58, 61, 67, 67, 68, 68, 73, 73, 115, 115, 121, 122, 123, 124, 124, 127, 139, 139, 143, 153, 169, 170, 170, 170, 173, 173, 174, 174, 191, 192, 192, 196, 196, 196, 198, 200, 200, 251, 279, 279, 282, 290, 291, 295]}, "dispersion_cm-1": {"(ζ, 0, 0)": {"ζ = 0": [0, 0, 0, 42, 42, 42, 69, 69, 69, 79, 79, 79, 101, 102, 120, 120, 120, 128, 129, 129, 149, 149, 149, 150, 171, 171, 172, 172, 172, 176, 176, 176, 192, 192, 192, 192, 197, 197, 197, 197, 197, 252, 279, 279, 279, 293, 293, 294], "ζ = 1/2*": [24, 25, 39, 48, 53, 54, 67, 67, 67, 72, 78, 79, 103, 113, 121, 121, 122, 126, 126, 128, 141, 147, 147, 150, 168, 169, 171, 171, 173, 173, 176, 176, 192, 192, 192, 194, 197, 198, 198, 198, 199, 251, 279, 279, 280, 291, 292, 293], "ζ = 1": [36, 36, 37, 58, 65, 65, 66, 66, 71, 75, 76, 77, 105, 119, 121, 122, 123, 124, 124, 130, 136, 144, 144, 144, 165, 167, 171, 171, 172, 174, 175, 175, 192, 192, 192, 194, 198, 198, 198, 199, 201, 251, 278, 278, 281, 289, 291, 292]}, "(ζ, ζ, 0)": {"ζ = 0": [0, 0, 0, 42, 42, 42, 69, 69, 69, 79, 79, 79, 101, 102, 120, 120, 120, 128, 129, 129, 149, 149, 149, 150, 171, 171, 172, 172, 172, 176, 176, 176, 192, 192, 192, 192, 197, 197, 197, 197, 197, 252, 279, 279, 279, 293, 293, 294], "ζ = 1/2*": [36, 39, 47, 50, 55, 57, 64, 67, 68, 72, 72, 78, 110, 115, 121, 121, 124, 124, 124, 128, 139, 141, 145, 150, 168, 170, 171, 171, 172, 173, 174, 176, 191, 192, 192, 195, 196, 198, 198, 199, 200, 251, 279, 279, 281, 290, 292, 293], "ζ = 1": [36, 36, 37, 58, 65, 65, 66, 66, 71, 75, 76, 76, 104, 119, 121, 121, 123, 123, 123, 129, 136, 144, 144, 144, 164, 167, 172, 172, 172, 174, 175, 175, 192, 192, 192, 194, 197, 198, 198, 199, 201, 251, 278, 278, 281, 291, 291, 291]}, "(ζ, ζ, ζ)": {"ζ = 0": [0, 0, 0, 42, 42, 42, 69, 69, 69, 79, 79, 79, 101, 102, 120, 120, 120, 128, 129, 129, 149, 149, 149, 150, 171, 171, 172, 172, 172, 176, 176, 176, 192, 192, 192, 192, 197, 197, 197, 197, 197, 252, 279, 279, 279, 293, 293, 294], "ζ = 1/4*": [25, 25, 39, 46, 46, 48, 67, 69, 69, 74, 75, 77, 107, 108, 121, 121, 121, 127, 127, 128, 145, 145, 145, 152, 170, 170, 171, 172, 173, 173, 175, 175, 192, 192, 192, 195, 197, 197, 197, 199, 199, 251, 279, 279, 281, 292, 292, 294], "ζ = 1/2": [40, 41, 45, 45, 58, 61, 67, 67, 68, 68, 73, 73, 115, 115, 121, 122, 123, 124, 124, 127, 139, 139, 143, 153, 169, 170, 170, 170, 173, 173, 174, 174, 191, 192, 192, 196, 196, 196, 198, 200, 200, 251, 279, 279, 282, 290, 291, 295]}}, "density_of_states": {"bin_width_cm-1": 20, "percent_of_modes": [0, 3, 8, 14, 0, 4, 14, 6, 17, 18, 1, 0, 2, 4, 8]}, "mean_frequency_cm-1": 153, "mean_frequency_by_element_cm-1": {"Cu": 134, "Mn": 222, "Ta": 158, "Se": 158}, "debye_temperature_of_the_mean_frequency_K": 294, "widest_gap_cm-1": 50, "branch_groups": [{"branches": 12, "range_cm-1": [0, 79], "kinetic_energy_percent": {"Se": 46, "Cu": 43}}, {"branches": 8, "range_cm-1": [101, 130], "kinetic_energy_percent": {"Cu": 41, "Se": 41, "Ta": 13}}, {"branches": 4, "range_cm-1": [136, 153], "kinetic_energy_percent": {"Cu": 65, "Se": 27}}, {"branches": 8, "range_cm-1": [164, 176], "kinetic_energy_percent": {"Se": 70, "Cu": 29}}, {"branches": 9, "range_cm-1": [191, 201], "kinetic_energy_percent": {"Se": 53, "Cu": 46}}, {"branches": 1, "range_cm-1": [251, 252], "kinetic_energy_percent": {"Se": 93}}, {"branches": 3, "range_cm-1": [278, 282], "kinetic_energy_percent": {"Se": 59, "Ta": 34}}, {"branches": 3, "range_cm-1": [289, 295], "kinetic_energy_percent": {"Mn": 62, "Se": 33}}], "zero_point_energy_meV_per_atom": 28.5, "vibrational_free_energy_meV_per_atom": {"50 K": 28, "100 K": 23, "200 K": 1, "298 K": -32, "600 K": -176, "1000 K": -427}, "vibrational_entropy_J_per_K_mol_atoms": {"50 K": 5.0, "100 K": 13.8, "200 K": 27.5, "298 K": 36.7, "600 K": 53.6, "1000 K": 66.3}, "isochoric_heat_capacity_J_per_K_mol_atoms": {"50 K": 8.5, "100 K": 16.7, "200 K": 22.2, "298 K": 23.6, "600 K": 24.6, "1000 K": 24.8}, "isochoric_specific_heat_at_298_K_J_per_g_K": 0.303, "mean_on_site_force_constant_N_per_m": {"Cu": 80, "Mn": 187, "Ta": 359, "Se": 140}, "rms_displacement_along_one_axis_at_298_K_Å": {"Cu": 0.125, "Mn": 0.101, "Ta": 0.085, "Se": 0.107}, "rms_displacement_along_one_axis_at_0_K_Å": {"Cu": 0.051, "Mn": 0.044, "Ta": 0.031, "Se": 0.043}}, "ground_state": {"method": "r²SCAN", "program": "dft", "energy_above_hull_meV_per_atom": 18, "magnetic_order": "antiferromagnetic"}, "notes_on_the_results": {"notes": ["With so small a gap the electrons are smeared by 0.15 eV, as a metal's are, which can put some of them across it.", "The band gap in r²SCAN is too small for Born charges, so the LO–TO splitting is left out near Γ, and the top of each band of modes may be too low. So may the highest frequency, and any gap between the bands may be too wide or not be real.", "The zone's boundary is listed only where a wave doubles the cell. The softest mode there has 49% of its kinetic energy on Se, 33% on Cu and 14% on Ta, and moves the atoms mostly across the wavevector. Cu moves furthest.", "The forces are those of its calculated antiferromagnetic order at 0 K.", "The remaining notes are on the crystal's structure and ground state.", "The ground state's band edges weren't searched for again with spin–orbit coupling, so its gap with that may be too wide.", "Calculated moments can open a gap as narrow as this crystal's in one that is really a metal, as r²SCAN's do in TaSe₂, though a real gap may also be wider."]}, "run_times": {"this_property": ["r²SCAN single point, 70 runs (spin-polarised): from 54 s (32 atoms, 64 k-points) to 5.1 min (64 atoms, 32 k-points) on 16 vCPUs, summing to 3.2 h.", "phonopy, phonon spectrum and thermal properties from given force constants (16 atoms): 2 s on 4 vCPUs (AMD EPYC).", "phonopy, phonon density of states from given force constants (16 atoms): 2 s on 4 vCPUs (AMD EPYC).", "phonopy, phonon dispersion from given force constants (16 atoms): 2 s on 4 vCPUs (AMD EPYC).", "Together these used 50 vCPU-hours."]}}